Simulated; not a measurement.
{"formula": "YWN3", "space_group": "C2/c", "property": "Seebeck coefficient against doping and temperature", "of": {"carriers": "holes"}, "method": {"name": "Boltzmann equation at a constant relaxation time, on r²SCAN's bands with spin–orbit coupling", "program": "The DFT code and BoltzTraP2 26.3.1"}, "notes": ["BoltzTraP2 interpolated the bands from 233 k-points that symmetry leaves distinct, and misses further points near the edges by about 1 meV.", "Each mass is that of one parabolic band with as many holes and the same conductivity or Seebeck coefficient.", "The values without an axis are for grains of all orientations side by side. In so low a symmetry the axes are the conductivity's principal ones, which are found anew at each doping and temperature.", "While one sign of carrier conducts, the coefficient depends on how the relaxation time changes with energy, and not on its length. The second set of values has scattering in proportion to the density of states, which in doped crystals missed measurements by more, nearly always falling short, and sometimes had the wrong sign.", "Doping only moves the Fermi level in the static crystal's bands, which is crude at 10²¹ per cm³. Phonon drag and polarons are left out, and whether the crystal can be so doped or so heated isn't calculated.", "The remaining notes are on the crystal's structure and ground state.", "The gap in r²SCAN is typically 20 to 30% too narrow, by our tests."], "caution": "Some of these results are doubtful; see the notes after them.", "structure": {"cell": {"a": 10.997, "b": 9.484, "c": 6.237, "beta": 111.24}, "sites": [["Y", "4e", 0, 0.0893, 0.25], ["Y", "4e", 0, 0.7059, 0.25], ["W", "8f", 0.2091, 0.4093, 0.2321], ["N", "8f", 0.1112, 0.1097, 0.6535], ["N", "8f", 0.133, 0.2417, 0.154], ["N", "8f", 0.143, 0.5011, 0.4436]], "relaxed_in": "r²SCAN", "starting_structure": "a calculated one from the Materials Project"}, "values": {"net_doping_per_cm3": [1e+18, 1e+19, 1e+20, 1e+21], "seebeck_coefficient_microvolt_per_K": {"300 K": [542, 345, 157, 50], "600 K": [651, 454, 262, 122], "900 K": [742, 544, 349, 181]}, "seebeck_coefficient_with_scattering_by_density_of_states_microvolt_per_K": {"300 K": [501, 304, 115, -49], "600 K": [584, 385, 190, 12], "900 K": [651, 453, 256, 69]}, "seebeck_coefficient_by_axis_microvolt_per_K": {"best conducting": {"300 K": [536, 339, 150, 38], "600 K": [638, 440, 248, 105], "900 K": [725, 527, 332, 164]}, "second": {"300 K": [543, 346, 159, 64], "600 K": [668, 470, 281, 147], "900 K": [764, 566, 372, 202]}, "third": {"300 K": [571, 373, 182, 70], "600 K": [681, 483, 290, 140], "900 K": [765, 567, 372, 197]}}, "conductivity_over_relaxation_time_1e18_per_ohm_m_s": {"300 K": [0.024, 0.24, 2.3, 11], "600 K": [0.015, 0.15, 1.4, 8.7], "900 K": [0.009, 0.09, 0.87, 6.6]}, "conductivity_over_relaxation_time_by_axis_1e18_per_ohm_m_s": {"best conducting": {"300 K": [0.048, 0.48, 4.4, 19], "600 K": [0.028, 0.28, 2.6, 15], "900 K": [0.016, 0.15, 1.5, 11]}, "second": {"300 K": [0.014, 0.14, 1.4, 7.1], "600 K": [0.0097, 0.096, 0.91, 6.1], "900 K": [0.0063, 0.063, 0.61, 5.0]}, "third": {"300 K": [0.0098, 0.098, 1.0, 7.1], "600 K": [0.0078, 0.078, 0.75, 5.5], "900 K": [0.0052, 0.052, 0.51, 4.2]}}, "fermi_level_below_the_valence_band_top_eV": {"300 K": [-0.11, -0.04, 0.03, 0.16], "600 K": [-0.28, -0.16, -0.03, 0.12], "900 K": [-0.49, -0.32, -0.14, 0.06]}, "conductivity_mass_in_electron_masses": {"300 K": [1.2, 1.2, 1.2, 2.6], "600 K": [1.8, 1.9, 2.0, 3.2], "900 K": [3.1, 3.1, 3.2, 4.2]}, "seebeck_mass_in_electron_masses": {"300 K": [1.5, 1.5, 1.4, 1.7], "600 K": [1.7, 1.7, 1.7, 2.3], "900 K": [2.3, 2.3, 2.3, 2.7]}, "highest_power_factor_over_relaxation_time_1e10_W_per_m_K2_s": {"300 K": 5.6, "600 K": 13, "900 K": 22}, "doping_at_that_power_factor_per_cm3": {"300 K": 9e+19, "600 K": 1e+21, "900 K": 1e+21}, "seebeck_coefficient_at_that_power_factor_microvolt_per_K": {"300 K": 162, "600 K": 122, "900 K": 181}, "gap_of_these_bands_eV": 2.69}, "ground_state": {"method": "r²SCAN", "program": "dft", "energy_above_hull_meV_per_atom": 14, "magnetic_order": "none"}, "notes_on_the_results": {"notes": ["The bands have a gap of 2.69 eV, against a gap of 2.72 eV without spin–orbit coupling.", "Within 0.3 eV of their top, the valence bands have maxima at Γ (one valley) and at a point near k = (0.37, 0, 0.06) (2 valleys, 0.19 eV lower). Here k is in the reciprocal axes of the conventional cell. Valleys with a barrier of under 15 meV between them count as one.", "The highest power factor is sought among the dopings of 10¹⁷ to 10²¹ per cm³ that give the coefficient the carriers' own sign, and leave the Fermi level within 0.5 eV of the gap. At 600 and 900 K it is still rising at one of those limits.", "The remaining notes are on the crystal's structure and ground state.", "The crystal lies 14 meV per atom above another structure of this formula, one from our own calculations in space group Pnma."], "on_the_method": {"known_error": "In our only tests with gaps over 1 eV in r²SCAN, on three oxides and TiCoSb, whose gaps reach 2.2 eV, it fell short of all 14 measured coefficients, typically by a third."}}, "run_times": {"this_property": ["r²SCAN+SOC single point with band energies, 3 runs (20 atoms, 36 k-points): from 32 s (bands at 49 k-points) to 70 s (bands at 181 k-points) on 16 vCPUs (AMD EPYC), summing to 2.4 min.", "BoltzTraP2, band interpolation and Boltzmann transport (20 atoms, 15 bands, 233 irreducible k-points): 4 s on 4 vCPUs (AMD EPYC).", "BoltzTraP2, band interpolation and search for valleys (20 atoms, 15 bands, 233 irreducible k-points): 2 s on 4 vCPUs (AMD EPYC).", "Together these used 38 vCPU-minutes."]}}